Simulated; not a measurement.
{"formula": "In8IrO8", "space_group": "Fm-3m", "property": "relaxed structure and formation energy", "method": {"name": "r²SCAN", "program": "dft", "known_error": "On oxides and halides in our tests, it missed measured formation enthalpies by 0.07 eV per atom and volumes by 1% on average. Its competing phases and elements may have used any of our builds. Put on one zero, their energies agreed within 0.13 meV per atom in nine of ten, but about one magnetic run in fifty ended in another state."}, "notes": ["A learned potential took the relaxation's first steps, and DFT finished it. No distortion of lower symmetry was looked for, except any that an order of spins or orbitals brings, so the crystal may be unstable against one.", "The values with spin–orbit coupling rest on a further run, with no atom moved and the spins started along c. All the others leave it out.", "The hull is built from a list of measured and predicted phases of these elements, in the same method. Most of those were relaxed by a learned potential and then loosely by DFT, which in a few left the potential's cell as it was.", "In our tests the cohesive energies of 22 transition metals missed by 0.4 eV per atom on average, and a compound carries its elements' errors in proportion.", "The states at the Fermi level are averaged over about 0.1 eV.", "A label such as In1 counts that element's sites, in the structure's order.", "The formation energy is relative to tetragonal In, fcc Ir and O₂ molecules.", "Our list of phases has no other structure of this formula, so none was compared.", "Without a U, r²SCAN can turn an insulating oxide or halide with moments into a metal.", "r²SCAN can give a metal moments that are too large, or that the real one lacks, and can choose the wrong order."], "caution": "Some of these results are doubtful; see the notes after them.", "structure": {"cell": {"a": 10.26}, "sites": [["In", "8c", 0.25, 0.25, 0.25], ["In", "24e", 0.2557, 0, 0], ["Ir", "4a", 0, 0, 0], ["O", "32f", 0.3662, 0.3662, 0.3662]], "relaxed_in": "r²SCAN", "before_relaxation": {"source": "a guess, made by putting other elements into another crystal's structure, and relaxing or resizing it with learned potentials", "space_group": "Fm-3m", "cell": {"a": 10.248}, "sites": [["In", "8c", 0.25, 0.25, 0.25], ["In", "24e", 0.2531, 0, 0], ["Ir", "4a", 0, 0, 0], ["O", "32f", 0.3661, 0.3661, 0.3661]]}}, "values": {"formation_energy_eV_per_atom": -1.464, "energy_above_hull_meV_per_atom": 47, "cohesive_energy_eV_per_atom": 4.35, "band_gap_eV": 0.0, "states_at_fermi_level_per_eV_per_atom": 0.45, "unenhanced_sommerfeld_coefficient_mJ_per_K2_per_mol_of_atoms": 1.07, "density_g_per_cm3": 7.62, "volume_Å3_per_atom": 15.88, "magnetic_order": "ferromagnetic", "kind_of_order_is_decided_in_this_method": false, "net_moment_μB_per_formula_unit": 1.0, "formation_energy_with_spin_orbit_eV_per_atom": -1.46, "band_gap_with_spin_orbit_eV": 0.0, "states_at_fermi_level_with_spin_orbit_per_eV_per_atom": 0.41, "dimensions_of_bonding": 3, "is_polar": false, "nearest_neighbours_Å": {"In–O": 2.07, "In–Ir": 2.62}, "neighbours": {"In1": "4 O at 2.07 Å [InO₄ tetrahedron]", "In2": "4 O at 2.25 Å and 1 Ir at 2.62 Å [InO₄, all to one side, with angles of 75 and 119°]", "Ir": "6 In at 2.62 Å [octahedron]", "O": "4 In (1 at 2.07 and 3 at 2.25 Å)"}, "shortest_distances_of_other_pairs_Å": {"In–In": 3.55}, "lowest_mixture_of_other_formulas": [{"formula": "In2O3", "space_group": "Ia-3", "share_of_atoms": 0.784, "formation_energy_eV_per_atom": -1.851, "structure_is_from": "the Materials Project"}, {"formula": "IrIn3", "space_group": "Pnma", "share_of_atoms": 0.157, "formation_energy_eV_per_atom": -0.269, "structure_is_from": "the Materials Project"}, {"formula": "IrIn2", "space_group": "Fm-3m", "share_of_atoms": 0.059, "formation_energy_eV_per_atom": -0.282, "structure_is_from": "Alexandria"}], "energy_above_that_mixture_meV_per_atom": 47}, "notes_on_the_results": {"notes": ["A rougher run with slight opposed spins ended close enough in energy to parallel spins that those may not be the lowest, so the kind of order isn't decided.", "Through its 4 O, In1 shares corners with 12 In (In–O–In 114°). Through its 4 O, In2 shares edges with 4 In, and corners with 4 In (In–O–In 114°). That count leaves out Ir.", "The relaxed crystal is itself among the listed phases, one built by analogy with a form of In₇GeIrO₈.", "Its Fermi level lies less than 0.1 eV below a gap of about 1.0 eV, with 1 hole between them for every 17 atoms."]}, "run_times": {"relaxation_and_ground_state": ["The learned potential PET-MAD, first guess at the structure, which DFT may not use (17 atoms): 21 s on 4 vCPUs (AMD EPYC).", "r²SCAN single point, 5 runs (17 atoms): from 8 s (5×5×5 k-mesh, light settings) to 13 s (5×5×5 k-mesh, spin-polarised, light settings) on 4 vCPUs (AMD EPYC), summing to 49 s.", "r²SCAN single point (17 atoms, 7×7×7 k-mesh, spin-polarised): 9 s on 16 vCPUs (AMD EPYC).", "r²SCAN relaxation (17 atoms, 5×5×5 k-mesh, spin-polarised, 5 steps): 10 s on 16 vCPUs (AMD EPYC).", "r²SCAN single point, 2 runs (34 atoms, 64 k-points, spin-polarised, light settings): 8 to 15 s each on 16 vCPUs (AMD EPYC).", "r²SCAN single point (17 atoms, 128 k-points, spin-polarised, light settings): 14 s on 4 vCPUs (AMD EPYC).", "r²SCAN single point with band energies, 2 runs (17 atoms, 7×7×7 k-mesh, spin-polarised): 10 s (bands at 8 k-points) and 15 s (bands at 47 k-points) on 16 vCPUs (AMD EPYC).", "r²SCAN single point with density of states (17 atoms, 4×4×4 k-mesh, 8×8×8 k-mesh for the density of states, spin-polarised): 6 s on 16 vCPUs (AMD EPYC).", "r²SCAN+SOC single point with density of states (17 atoms, 4×4×4 k-mesh, 8×8×8 k-mesh for the density of states): 88 s on 16 vCPUs (AMD EPYC).", "Together these used 49 vCPU-minutes."]}}